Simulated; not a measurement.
{"formula": "InCl", "space_group": "Cmcm", "property": "a calculation that gave no result", "of": {"calculation": "band gap's change with temperature"}, "method": {"name": "the non-adiabatic theory of Allen, Heine and Cardona, with r²SCAN's electrons and harmonic phonons from displaced atoms in a supercell", "program": "VASP 6.6.1, and our DFT code for the ground state and the response to a field"}, "notes": ["The remaining notes are on the crystal's structure and ground state.", "The gap of a halide in r²SCAN+rVV10 is typically 25 to 35% too narrow, by our tests."], "structure": {"cell": {"a": 4.187, "b": 12.122, "c": 4.434}, "sites": [["In", "4c", 0, 0.1075, 0.25], ["Cl", "4c", 0, 0.3395, 0.25]], "relaxed_in": "r²SCAN+rVV10", "starting_structure": "a calculated one from the Materials Project"}, "ground_state": {"method": "r²SCAN+rVV10", "program": "our DFT code", "energy_above_hull_meV_per_atom": 7, "magnetic_order": "none"}, "notes_on_the_results": {"notes": ["In r²SCAN it has an imaginary phonon, of 3i meV, away from Γ, so there are no harmonic vibrations to average over. So soft a mode depends on the functional and the meshes, and needn't mean that the crystal distorts. That phonon's wave vector is (0.333, 0, 0.333), in the reciprocal axes of the cell that is given.", "The vibrations are calculated without rVV10, in the cell that was relaxed with it, so this may come from the calculation and not from the crystal.", "The remaining notes are on the crystal's structure and ground state.", "The crystal's relaxation began in space group Cmc2_1 with 4 atoms in the primitive cell, and ended within 0.03 Å of the higher symmetry of space group Cmcm."]}, "run_times": {"this_calculation": ["Our DFT code, r²SCAN single point (4 atoms, 200 k-points): 8 s on 4 vCPUs (Intel Xeon).", "Our DFT code, r²SCAN DFPT permittivity and Born charges with their ground state (4 atoms, 200 k-points, further k-points of its own for the field's response): 25 s on 4 vCPUs (AMD EPYC).", "The learned potential PET-OMAD, relaxation, and quasi-harmonic phonons in supercells (4-atom unit cell): 64 s on 4 vCPUs (Intel Xeon).", "Our DFT code, r²SCAN+rVV10 single point, 4 runs (4 atoms, 324 k-points): 9 to 11 s each on 4 vCPUs (Intel Xeon), summing to 40 s.", "Our DFT code, r²SCAN+rVV10 single point with band energies, 4 runs (4 atoms): from 9 s (100 k-points, bands at 68 k-points) to 9 s (72 k-points, bands at 52 k-points) on 4 vCPUs (Intel Xeon), summing to 36 s."]}}